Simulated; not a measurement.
{"material": "amorphous SiO₂/largely crystalline HfO₂ with an oxide layer of 50% Ba and 50% Mg", "family": "dipole layers between amorphous silica and largely crystalline hafnia", "design": {"dopant": "Ba", "codopant": "Mg", "share": 50}, "added_cations_1e14_per_cm2": {"Ba": 3.63, "Mg": 3.63}, "method": "Learned potentials made this structure. NEP89 quenched the two films, and PET-MAD relaxed them, and then, with every mass set to 25 u, melted the middle of the stack at 5000 K, held it at 3200 K for 4.5 ps, cooled it to 1400 K in 9 ps and then to 100 K, and relaxed it. r²SCAN at 500 eV (PAW, Γ point, dipole correction) then relaxed it for up to 12 steps, towards 0.12 eV/Å. Atoms tagged 0 stayed where the potentials put them, and those tagged 2 moved as one body. The undoped stacks' and crystalline oxides' values were calculated beforehand in the DFT code, with the same PAW files. A threshold shift is the vacuum step of a blank, which is the same stack with a layer of HfO₂, less this stack's.", "check_against_measurements": "This method missed its check: for six elements, differences between mean shifts were 0.32 V off, where 0.25 was allowed and predicting no change gives 0.44. That supports a large change's direction, and not its size. The other quantities are unchecked. No measured shift was compared for Ba.", "limits": "There is no silicon channel, gate metal or fixed charge, and the layer was put at the interface by hand. The potentials have no explicit long-range electrostatics. PET-MAD's energies favour large dipoles more than r²SCAN's do, so it probably exaggerates differences between layers. The slab's free faces can set its gap. The melt's height is fixed by an assumed volume for each oxide, which the added thickness mostly repeats.", "note": "This is one small glass. Its step scatters from glass to glass by 0.6 to 1.2 V, depending on the layer, so only the mean of many is a prediction. A state's shares are as the DFT code divides it among the atoms, and another division would give other shares.", "zero_of_the_shifts": "The blank only adds HfO₂ to HfO₂, which should shift nothing, yet its vacuum step lies 0.26 ± 0.05 V from that of the stack with no layer, for an unknown cause. So the zero of these shifts is unsure by about that much, and those from the blank were mostly more negative than the measured ones.", "threshold_shift_of_all_cells_V": {"mean": -0.983, "standard_error": 0.074, "cells": 128, "mean_from_the_stack_with_no_layer": -0.718}, "r2SCAN": {"vacuum_step_hafnia_less_silica_eV": -0.04, "slab_gap_eV": 3.775, "highest_filled_state_shares": {"O": 0.95, "Si": 0.0, "Hf": 0.05, "Mg": 0.0, "Ba": 0.0}, "lowest_empty_state_shares": {"O": 0.64, "Si": 0.16, "Hf": 0.0, "Mg": 0.16, "Ba": 0.03}, "threshold_shift_V": -1.65, "largest_force_left_eV_per_angstrom": 0.103, "dopants": {"Ba": {"effective_coordination_number": 5.37, "oxygen_bond_angstrom": 2.717, "share_of_its_oxygens_on_Si": 0.59, "share_of_its_oxygens_on_Hf": 0.55}, "Mg": {"effective_coordination_number": 4.31, "oxygen_bond_angstrom": 1.992, "share_of_its_oxygens_on_Si": 0.77, "share_of_its_oxygens_on_Hf": 0.31}}, "Si_O_Si_bridges": 41, "oxygens_on_one_Si": 14, "O_O_bonds": 0}, "structure_from_the_learned_potentials": {"cell_angstrom": [10.5, 10.5, 29.0], "elements": "O O O O O O O O O Si O O Si Si O Si Si Si O O O O O O O Si O O O O O Si O O O O O O O O O O Si Si Si O Si O O O Si O O O Si Si O O Si Si Si O Si O Si Si O O Si O Si Si O Hf O O O O O O O Hf Hf O O O Hf Hf O Hf O O O Hf Hf O Hf O O O Hf O O O O O O Hf O O O O Hf O O Hf O Hf Hf O O O O Hf O Hf O O O O O Hf O Hf Hf O Hf Hf O Hf O Hf O O Mg Ba Mg Ba Mg Ba O O O O O Ba O O Mg O", "tags": "1001000100101011101011011101100011011110001100100000001011101111101100002221211212211121211222111111121212112122211111221221121112222212212221221111111111111111", "positions_angstrom": [[2.066, 4.991, 12.86], [7.977, 2.748, 7.054], [0.426, 9.484, 7.636], [2.113, 7.532, 11.834], [2.584, 2.646, 5.926], [4.185, 0.449, 6.387], [9.515, 9.741, 5.449], [1.708, 5.612, 10.151], [2.039, 4.202, 7.953], [7.746, 1.691, 8.249], [10.172, 0.919, 14.995], [6.371, 1.012, 7.792], [3.061, 1.897, 9.365], [0.568, 9.525, 6.01], [9.324, 8.142, 12.153], [5.068, 4.318, 9.518], [1.524, 6.027, 11.728], [9.56, 9.828, 8.424], [7.137, 8.676, 11.103], [1.297, 8.131, 5.512], [8.46, 6.088, 10.397], [3.411, 0.55, 10.195], [8.597, 4.931, 5.812], [8.439, 0.38, 11.683], [7.667, 2.145, 9.828], [1.703, 4.707, 14.49], [0.085, 3.268, 6.424], [10.427, 5.824, 11.961], [5.081, 4.133, 11.162], [8.351, 9.051, 7.668], [9.152, 0.88, 8.254], [5.559, 10.349, 7.045], [3.148, 4.438, 15.146], [2.914, 9.882, 12.907], [2.138, 6.81, 7.688], [2.09, 2.638, 10.396], [9.606, 9.364, 9.948], [6.852, 2.508, 12.256], [4.827, 2.678, 16.121], [9.245, 4.48, 8.396], [2.243, 1.184, 8.079], [7.773, 6.522, 7.763], [8.943, 6.523, 11.952], [3.337, 8.373, 12.57], [9.147, 3.828, 6.888], [1.614, 5.299, 5.63], [4.71, 4.101, 15.328], [8.038, 7.598, 5.427], [1.598, 0.23, 5.677], [6.657, 4.666, 9.023], [1.607, 3.85, 6.434], [4.051, 5.562, 8.946], [10.165, 6.702, 6.792], [6.602, 9.758, 5.906], [7.188, 1.356, 11.185], [1.216, 6.734, 6.353], [0.787, 3.32, 14.63], [8.054, 6.024, 13.154], [5.844, 9.472, 11.701], [2.69, 1.112, 6.509], [5.328, 3.176, 12.503], [3.802, 7.594, 13.868], [8.644, 9.289, 11.245], [4.498, 8.563, 11.298], [0.984, 1.657, 14.345], [8.066, 5.465, 8.944], [4.372, 2.902, 8.981], [5.944, 0.385, 10.873], [8.619, 6.443, 6.391], [5.19, 9.317, 8.277], [2.451, 5.576, 8.701], [8.099, 9.102, 6.056], [5.651, 4.032, 21.756], [4.181, 7.532, 23.143], [2.886, 2.285, 23.518], [4.091, 9.042, 18.78], [5.328, 9.282, 23.569], [6.992, 5.762, 19.889], [9.261, 6.828, 17.515], [8.181, 4.033, 21.566], [7.526, 2.244, 16.072], [6.768, 5.782, 22.047], [1.517, 2.285, 22.043], [4.117, 6.08, 19.196], [9.562, 5.777, 19.754], [1.69, 7.283, 17.782], [1.518, 9.284, 22.041], [0.334, 5.769, 18.164], [0.079, 2.282, 23.57], [3.095, 0.342, 19.418], [4.739, 0.983, 18.348], [2.886, 9.287, 23.516], [2.885, 5.788, 23.517], [4.181, 0.532, 23.146], [8.502, 3.982, 19.502], [5.446, 5.306, 16.153], [3.074, 4.22, 19.454], [4.594, 10.031, 16.058], [9.854, 3.907, 17.835], [1.807, 4.023, 17.956], [5.823, 9.574, 17.64], [2.931, 7.534, 21.559], [1.82, 9.343, 19.968], [5.326, 5.781, 23.569], [9.729, 2.249, 19.85], [8.136, 5.785, 23.522], [7.08, 2.388, 19.807], [6.213, 2.408, 17.801], [0.401, 4.035, 21.757], [9.485, 9.103, 19.411], [0.402, 7.534, 21.756], [0.08, 9.284, 23.569], [9.432, 7.533, 23.149], [2.392, 1.128, 14.967], [0.943, 1.554, 12.738], [5.802, 5.64, 18.206], [7.268, 4.206, 17.854], [8.537, 0.589, 16.181], [4.18, 4.031, 23.147], [8.181, 0.534, 21.564], [2.068, 2.292, 19.915], [8.137, 2.286, 23.524], [8.183, 7.532, 21.564], [0.594, 2.292, 18.364], [1.693, 5.785, 19.923], [6.768, 2.284, 22.049], [4.812, 3.739, 18.633], [7.227, 0.57, 17.964], [6.459, 7.549, 17.842], [2.931, 0.534, 21.56], [5.653, 0.534, 21.757], [9.434, 0.532, 23.147], [0.402, 0.534, 21.753], [1.516, 5.785, 22.043], [2.777, 7.621, 19.395], [5.328, 2.283, 23.573], [6.769, 9.283, 22.046], [8.57, 0.335, 19.513], [5.655, 7.533, 21.756], [9.431, 4.033, 23.15], [8.137, 9.286, 23.522], [8.304, 7.52, 19.259], [2.928, 4.034, 21.562], [0.078, 5.784, 23.571], [3.523, 1.216, 16.572], [10.333, 3.048, 11.053], [3.908, 9.368, 9.552], [1.769, 8.43, 15.54], [2.671, 1.187, 11.925], [6.302, 7.546, 14.676], [0.849, 5.854, 15.21], [4.297, 1.976, 12.794], [5.83, 9.735, 13.259], [2.033, 0.856, 17.818], [9.761, 0.821, 17.754], [8.721, 4.524, 15.432], [6.985, 9.314, 19.838], [5.458, 4.089, 13.853], [4.311, 0.278, 14.114], [7.377, 9.482, 16.07]]}, "structure_after_r2SCAN": {"cell_angstrom": [10.5, 10.5, 29.0], "elements": "O O O O O O O O O Si O O Si Si O Si Si Si O O O O O O O Si O O O O O Si O O O O O O O O O O Si Si Si O Si O O O Si O O O Si Si O O Si Si Si O Si O Si Si O O Si O Si Si O Hf O O O O O O O Hf Hf O O O Hf Hf O Hf O O O Hf Hf O Hf O O O Hf O O O O O O Hf O O O O Hf O O Hf O Hf Hf O O O O Hf O Hf O O O O O Hf O Hf Hf O Hf Hf O Hf O Hf O O Mg Ba Mg Ba Mg Ba O O O O O Ba O O Mg O", "tags": "1001000100101011101011011101100011011110001100100000001011101111101100002221211212211121211222111111121212112122211111221221121112222212212221221111111111111111", "positions_angstrom": [[2.06, 5.202, 12.905], [7.977, 2.748, 7.054], [0.426, 9.484, 7.636], [2.151, 7.669, 11.73], [2.584, 2.646, 5.926], [4.185, 0.449, 6.387], [9.515, 9.741, 5.449], [1.712, 5.656, 10.154], [2.039, 4.202, 7.953], [7.746, 1.691, 8.249], [10.438, 0.942, 14.777], [6.371, 1.012, 7.792], [3.132, 1.93, 9.308], [0.568, 9.525, 6.01], [9.251, 8.231, 12.156], [5.076, 4.327, 9.462], [1.545, 6.172, 11.72], [9.56, 9.828, 8.424], [7.153, 8.772, 10.895], [1.297, 8.131, 5.512], [8.491, 6.13, 10.356], [3.477, 0.589, 10.136], [8.597, 4.931, 5.812], [8.475, 0.445, 11.634], [7.728, 2.234, 9.789], [1.822, 4.878, 14.543], [0.085, 3.268, 6.424], [10.445, 5.98, 11.931], [5.092, 4.168, 11.08], [8.351, 9.051, 7.668], [9.152, 0.88, 8.254], [5.559, 10.349, 7.045], [3.318, 4.665, 15.052], [2.957, 10.019, 12.795], [2.138, 6.81, 7.688], [2.203, 2.729, 10.318], [9.673, 9.377, 9.943], [6.94, 2.605, 12.203], [5.066, 2.96, 15.941], [9.245, 4.48, 8.396], [2.243, 1.184, 8.079], [7.773, 6.522, 7.763], [8.938, 6.61, 11.901], [3.38, 8.501, 12.486], [9.147, 3.828, 6.888], [1.614, 5.299, 5.63], [4.889, 4.375, 15.172], [8.038, 7.598, 5.427], [1.598, 0.23, 5.677], [6.657, 4.666, 9.023], [1.607, 3.85, 6.434], [4.051, 5.562, 8.946], [10.165, 6.702, 6.792], [6.602, 9.758, 5.906], [7.244, 1.441, 11.141], [1.216, 6.734, 6.353], [0.951, 3.459, 14.656], [8.024, 6.084, 13.058], [5.86, 9.574, 11.494], [2.69, 1.112, 6.509], [5.421, 3.282, 12.426], [3.869, 7.771, 13.789], [8.642, 9.361, 11.193], [4.505, 8.658, 11.173], [1.168, 1.855, 14.211], [8.066, 5.465, 8.944], [4.428, 2.916, 8.87], [6.006, 0.511, 10.72], [8.619, 6.443, 6.391], [5.19, 9.317, 8.277], [2.451, 5.576, 8.701], [8.099, 9.102, 6.056], [5.982, 4.383, 21.455], [4.513, 7.884, 22.842], [3.217, 2.637, 23.217], [4.383, 9.362, 18.545], [5.659, 9.633, 23.268], [7.316, 6.109, 19.6], [9.562, 7.241, 17.16], [8.512, 4.385, 21.265], [7.756, 2.536, 15.77], [7.099, 6.133, 21.746], [1.848, 2.636, 21.742], [4.395, 6.413, 18.907], [9.872, 6.137, 19.349], [2.005, 7.654, 17.468], [1.849, 9.635, 21.74], [0.663, 6.119, 17.685], [0.41, 2.633, 23.269], [3.372, 0.668, 19.148], [5.019, 1.295, 18.095], [3.218, 9.638, 23.215], [3.216, 6.139, 23.216], [4.512, 0.883, 22.845], [8.842, 4.347, 19.201], [5.653, 5.585, 15.939], [3.345, 4.561, 19.161], [4.782, 10.278, 15.847], [10.139, 4.223, 17.534], [2.117, 4.32, 17.643], [6.102, 9.867, 17.434], [3.262, 7.885, 21.258], [2.103, 9.677, 19.671], [5.657, 6.133, 23.268], [10.057, 2.604, 19.571], [8.467, 6.136, 23.221], [7.411, 2.704, 19.514], [6.489, 2.725, 17.573], [0.732, 4.386, 21.456], [9.782, 9.466, 19.09], [0.733, 7.886, 21.455], [0.411, 9.635, 23.268], [9.763, 7.885, 22.848], [2.598, 1.319, 14.77], [1.071, 1.844, 12.612], [6.085, 5.96, 17.984], [7.552, 4.527, 17.582], [8.731, 0.869, 15.914], [4.511, 4.382, 22.846], [8.513, 0.885, 21.263], [2.374, 2.625, 19.608], [8.469, 2.637, 23.222], [8.514, 7.884, 21.263], [0.878, 2.629, 18.067], [1.981, 6.121, 19.595], [7.1, 2.635, 21.748], [5.119, 4.064, 18.422], [7.497, 0.888, 17.681], [6.728, 7.85, 17.548], [3.262, 0.885, 21.259], [5.984, 0.885, 21.455], [9.765, 0.884, 22.846], [0.734, 0.885, 21.451], [1.848, 6.136, 21.742], [3.053, 7.946, 19.116], [5.659, 2.634, 23.272], [7.1, 9.634, 21.745], [8.865, 0.698, 19.216], [5.986, 7.884, 21.454], [9.762, 4.384, 22.849], [8.468, 9.637, 23.22], [8.648, 7.856, 18.928], [3.26, 4.385, 21.261], [0.41, 6.135, 23.27], [3.806, 1.501, 16.344], [10.434, 3.25, 10.916], [3.797, 9.372, 9.45], [1.871, 9.188, 15.509], [2.77, 1.326, 11.851], [6.408, 7.792, 14.547], [0.961, 5.942, 15.383], [4.409, 2.077, 12.706], [5.905, 9.856, 13.046], [2.286, 1.128, 17.54], [10.004, 1.192, 17.455], [8.828, 4.84, 15.279], [7.276, 9.658, 19.516], [5.548, 4.301, 13.674], [4.465, 0.409, 13.941], [7.578, 9.78, 15.795]]}, "run_times": ["melt and quench of 2 cells with the learned potential PET-MAD, 64 runs (160 atoms): 2,010 to 4,848 s each on 4 vCPUs (AMD EPYC, Intel Xeon).", "r²SCAN relaxation, 128 runs (160 atoms): 110 to 1,041 s each on 16 vCPUs (AMD EPYC, Intel Xeon).", "HSE06 single point, 4 runs (160 atoms): 398 to 559 s each on 16 vCPUs (AMD EPYC)."]}